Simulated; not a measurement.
{"material": "amorphous Si₄₂C₃₄N₂₄ at 2.856 g/cm³", "family": "covalent amorphous films", "design": {"base": "Si", "second": "N", "second_percent": 24, "third": "C", "third_percent": 34, "fourth": null, "fourth_percent": 0, "packing": 101}, "nominal_atomic_percent": {"C": 34.0, "N": 24.0, "Si": 42.0}, "method": "One cell of this glass, which learned potentials quenched from the melt and DFT then relaxed. One cell's values scatter about the glass's. Springs hindered gas molecules from forming while it was hot, and where there is Si they also hinder any O from bonding to C or H. The density is an input. So fast a quench leaves far more dangling bonds than a real film has, and the composition may really crystallise or unmix. VASP then calculated the cells in r²SCAN+rVV10 at one k-point, without spin. A cell counts as relaxed if no force is over 0.15 eV/Å. A learned potential proposes how the ions follow a strain or a field, and directions in which it slides are pinned. That can leave one cell's modulus a fifth too high. The moduli are Voigt's averages, an upper bound. Neighbours are counted within 0.4 Å of the sum of their covalent radii but not across four-membered rings, and their means are over the atoms other than hydrogen. The mean bond length averages each kind of bond's median, and leaves out bonds to hydrogen. The formation energy is from the elements' crystals and molecules, whose runs had their own cutoff and k-meshes, with no correction. The electrons' responses are plain r²SCAN's. The spectrum is of independent electrons on a finer mesh, with the empty bands raised by HSE06's shift. The index is at 633 nm, from ε∞ in a finite field, with that spectrum's dispersion. A defect's absorption can pull a cell's index below √ε∞.", "check_against_measurements": {"summary": "Against measurements on deposited films, at their measured densities, this method's mean error, and its root-mean-square error in a change, were: Young's modulus 15% high and 31% (9 cases, and 4 with no value); index 31% high and 76% (10 cases, and 7 with no value); dielectric constant κ 4% low and 23% (13 cases, and 1 with no value). Over amorphous materials of all sorts, they were 1% high and 2% for 50 bond lengths, and 1% high and 13% for 53 coordination numbers. The index did no better than predicting no change. No formation energy or thermal conductivity was compared.", "properties": {"Young's modulus": {"bar": "missed, with an error in a change of 31%, against a bar of 22% and 143% for predicting no change", "least_change_taken_as_resolved": "37%"}, "dielectric constant κ": {"bar": "missed, with an error in a change of 23%, against a bar of 15% and 40% for predicting no change", "least_change_taken_as_resolved": "27%"}, "mean bond length": {"bar": "missed, with an error in a change of 2.7% among films, against a bar of 2% and 22% for predicting no change", "least_change_taken_as_resolved": "4%"}, "mean coordination number": {"bar": "missed, with an error in a change of 13% (15% among films), against a bar of 10% and 69% for predicting no change", "least_change_taken_as_resolved": "17%"}}, "failed": {"refractive index": "an error in a change of 76%, against a bar of 3.5% and 18% for predicting no change"}}, "atoms_in_the_cell": {"C": 34, "N": 24, "Si": 42}, "density_g_per_cm3": 2.856, "youngs_modulus_gpa": 255.236, "mean_coordination": 3.6, "mean_bond_length_angstrom": 1.802, "formation_energy_ev_per_atom": -0.213, "pressure_gpa": 0.94, "bulk_modulus_gpa": 160.867, "shear_modulus_gpa": 103.287, "failures": [], "structure_from_the_learned_potential": {"cubic_cell_side_angstrom": 10.381, "positions_angstrom": {"C": [[7.774, 4.513, 8.099], [6.386, 2.106, 7.228], [0.924, 2.426, 8.182], [4.875, 2.99, 3.536], [9.05, 2.463, 3.252], [2.045, 5.063, 7.728], [0.122, 4.499, 3.505], [0.038, 4.765, 2.161], [8.387, 2.09, 9.843], [0.703, 8.284, 1.072], [5.117, 2.311, 2.237], [1.177, 6.947, 5.593], [3.619, 7.886, 7.663], [9.892, 3.276, 4.003], [8.071, 3.145, 2.327], [9.209, 7.632, 6.387], [5.679, 3.913, 4.077], [7.514, 5.186, 5.333], [0.871, 6.948, 2.717], [0.315, 3.155, 9.24], [0.974, 7.794, 8.417], [0.68, 5.936, 1.561], [10.347, 7.31, 5.847], [4.127, 3.09, 7.696], [9.675, 10.267, 7.891], [6.964, 10.027, 8.531], [1.896, 2.59, 5.406], [5.375, 3.012, 6.932], [3.05, 5.29, 3.945], [9.601, 2.863, 10.097], [8.519, 7.44, 9.217], [1.533, 5.77, 0.312], [10.164, 7.202, 1.602], [1.713, 8.099, 2.248]], "N": [[4.702, 5.561, 6.624], [5.895, 2.749, 9.914], [7.233, 7.884, 4.307], [3.178, 2.181, 0.08], [4.145, 0.234, 9.193], [8.257, 10.12, 3.012], [0.618, 0.335, 2.324], [7.289, 7.872, 1.589], [4.806, 10.159, 6.403], [6.491, 7.554, 6.955], [5.681, 8.153, 9.634], [8.917, 9.963, 0.36], [3.21, 8.123, 0.05], [4.356, 7.831, 4.954], [4.263, 5.65, 9.516], [3.365, 10.357, 1.73], [8.335, 5.337, 0.403], [2.761, 10.186, 4.38], [0.035, 0.261, 4.949], [5.526, 10.046, 3.693], [1.317, 0.172, 9.962], [6.19, 0.08, 0.993], [2.105, 0.123, 7.097], [7.625, 0.03, 5.695]], "Si": [[2.192, 3.267, 7.11], [4.332, 9.548, 4.834], [8.614, 4.394, 6.56], [9.68, 0.684, 3.385], [9.231, 0.629, 6.203], [4.401, 2.213, 9.282], [7.177, 9.615, 4.234], [8.51, 7.013, 0.722], [8.809, 5.558, 9.09], [7.62, 7.044, 5.746], [6.401, 0.347, 6.912], [8.487, 0.381, 9.221], [1.73, 0.688, 5.456], [5.78, 4.487, 5.813], [1.979, 6.926, 7.261], [3.372, 7.406, 1.681], [7.178, 2.945, 8.692], [4.839, 7.257, 6.501], [7.691, 9.568, 1.506], [0.923, 0.601, 8.305], [4.233, 7.367, 9.331], [6.69, 6.91, 2.954], [9.723, 8.309, 8.061], [2.889, 0.499, 0.142], [7.269, 4.62, 3.466], [1.581, 7.582, 10.036], [5.673, 9.862, 9.779], [2.076, 9.843, 2.825], [10.22, 2.853, 5.793], [3.36, 5.285, 0.666], [0.196, 9.989, 0.791], [6.726, 2.319, 1.055], [2.984, 3.455, 3.892], [9.166, 3.994, 1.115], [4.969, 0.473, 2.268], [0.791, 4.97, 9.146], [3.58, 9.766, 7.581], [1.339, 5.858, 4.126], [6.982, 8.119, 8.509], [3.863, 4.93, 8.007], [4.328, 6.635, 3.656], [3.475, 3.096, 1.537]]}}, "structure_relaxed_by_dft": {"cubic_cell_side_angstrom": 10.381, "positions_angstrom": {"C": [[7.731, 4.561, 8.121], [6.69, 2.353, 7.063], [1.065, 2.391, 8.229], [4.728, 2.964, 3.61], [8.98, 2.422, 3.277], [2.089, 5.055, 7.732], [0.004, 4.539, 3.533], [10.326, 4.77, 2.177], [8.646, 2.137, 9.555], [0.643, 8.274, 1.054], [4.943, 2.262, 2.318], [1.26, 7.059, 5.579], [3.656, 7.925, 7.689], [9.842, 3.254, 3.972], [7.983, 3.069, 2.235], [9.237, 7.518, 6.403], [5.569, 3.916, 4.029], [7.449, 5.091, 5.313], [0.788, 6.965, 2.717], [0.512, 3.163, 9.247], [0.993, 7.672, 8.441], [0.611, 5.929, 1.57], [0.021, 7.292, 5.884], [4.24, 3.079, 7.722], [9.759, 10.158, 7.839], [6.98, 10.13, 8.495], [1.851, 2.609, 5.418], [5.486, 3.138, 6.934], [2.986, 5.338, 3.954], [9.709, 2.918, 10.03], [8.52, 7.486, 9.219], [1.506, 5.741, 0.352], [10.103, 7.198, 1.602], [1.669, 8.086, 2.244]], "N": [[4.658, 5.611, 6.641], [5.918, 2.659, 10.008], [7.281, 7.813, 4.341], [3.162, 2.165, 0.106], [4.162, 0.274, 9.192], [8.304, 10.054, 3.007], [0.625, 0.363, 2.286], [7.23, 7.89, 1.595], [4.871, 10.258, 6.405], [6.529, 7.531, 6.975], [5.698, 8.243, 9.632], [8.892, 10.065, 0.332], [3.202, 8.125, 0.072], [4.379, 7.873, 4.989], [4.266, 5.673, 9.561], [3.363, 10.284, 1.711], [8.281, 5.359, 0.368], [2.819, 10.229, 4.342], [0.104, 0.173, 4.895], [5.583, 10.013, 3.697], [1.325, 0.129, 9.945], [6.211, 0.194, 1.026], [2.159, 0.11, 7.067], [7.686, 0.019, 5.68]], "Si": [[2.252, 3.276, 7.106], [4.374, 9.582, 4.847], [8.161, 3.853, 6.528], [9.694, 0.671, 3.378], [9.328, 0.524, 6.171], [4.393, 2.204, 9.325], [7.238, 9.541, 4.246], [8.463, 7.026, 0.728], [8.798, 5.621, 9.056], [7.659, 6.927, 5.784], [6.487, 0.477, 6.857], [8.583, 0.377, 9.106], [1.762, 0.682, 5.432], [5.664, 4.569, 5.736], [2.038, 6.909, 7.244], [3.348, 7.425, 1.706], [7.192, 3.02, 8.849], [4.871, 7.299, 6.527], [7.697, 9.585, 1.499], [0.973, 0.561, 8.28], [4.261, 7.406, 9.359], [6.668, 6.894, 2.98], [9.776, 8.255, 8.054], [2.889, 0.466, 0.142], [7.188, 4.589, 3.422], [1.578, 7.559, 10.068], [5.71, 9.948, 9.765], [2.052, 9.817, 2.822], [10.182, 2.787, 5.761], [3.336, 5.302, 0.723], [0.183, 9.99, 0.776], [6.485, 2.277, 1.272], [2.888, 3.5, 3.941], [9.091, 3.999, 1.061], [4.916, 0.416, 2.317], [0.805, 5.013, 9.131], [3.643, 9.795, 7.57], [1.271, 5.912, 4.134], [6.998, 8.185, 8.492], [3.894, 4.94, 8.047], [4.283, 6.692, 3.667], [3.361, 3.088, 1.58]]}}, "run_times": ["melt and quenches on learned NEPs in LAMMPS, and an anneal on PET-MAD-S 1.6, 6 runs (100 atoms): 5,382 to 5,522 s each on 4 vCPUs (AMD EPYC).", "r²SCAN+rVV10 relaxation in VASP, 6 runs (100 atoms): 469 to 892 s each on 16 vCPUs (AMD EPYC).", "r²SCAN response to a field in VASP, with no result: 109 s on 16 vCPUs (Intel Xeon).", "r²SCAN+rVV10 elastic constants in VASP, 6 runs (100 atoms): 547 to 1,060 s each on 16 vCPUs (AMD EPYC, Intel Xeon).", "HSE06 levels in VASP, 4 runs (100 atoms): 62 to 1,413 s each on 16 vCPUs (AMD EPYC, Intel Xeon).", "r²SCAN optical spectrum in VASP, 4 runs (100 atoms): 257 to 621 s each on 16 vCPUs (AMD EPYC, Intel Xeon).", "r²SCAN response to a field in VASP, 3 runs (100 atoms): 538 to 3,689 s each on 16 vCPUs (AMD EPYC, Intel Xeon).", "r²SCAN+rVV10 force constants in VASP, 3 runs (100 atoms): 676 to 877 s each on 16 vCPUs (AMD EPYC)."]}